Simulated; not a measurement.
{"formula": "SeS", "space_group": "C2", "property": "electronic permittivity and Born charges", "method": {"name": "HSE06 perturbation theory, with the ions held, on the structure from r²SCAN+rVV10", "program": "dft", "known_error": "In our tests of HSE06 on 19 crystals without moments, the electronic permittivity was typically 2% from the measured one, and at worst 35% too low."}, "notes": ["The indices and the reflectance, at normal incidence, hold well below the gap and above the vibrations, and the polarisability is by Clausius and Mossotti's relation. A single permittivity is a mean over directions, and the single index and the reflectance follow from the mean electronic permittivity. The principal indices are listed lowest first, and the birefringence is their spread.", "Tensors have x along a and y in the plane of a and b, and a Born tensor is that of the atom at its site's listed position, with a row for each direction of the field.", "The structure's stability wasn't tested in HSE06.", "The remaining notes are on the crystal's structure and ground state.", "The gap in r²SCAN+rVV10 is typically 20 to 30% too narrow, by our tests."], "structure": {"cell": {"a": 5.407, "b": 8.288, "c": 4.858, "beta": 94.71}, "sites": [["Se", "4c", 0.1917, 0, 0.4232], ["S", "4c", 0.171, 0.7974, 0.0883]], "relaxed_in": "r²SCAN+rVV10", "starting_structure": "a calculated one from the Alexandria database"}, "values": {"electronic_permittivity": 6.01, "refractive_index": 2.45, "principal_refractive_indices": [2.183, 2.339, 2.79], "birefringence": 0.607, "reflectance_below_the_gap": 0.177, "electronic_polarisability_Å3_per_formula_unit": 8.1, "electronic_permittivity_tensor": [[5.47, 0, 0.01], [0, 4.77, 0], [0.01, 0, 7.78]], "born_charges_e": [{"site": "Se", "mean": 0.13, "tensor": [[0.05, -0.08, -0.02], [-0.32, 0.18, 0.34], [-0.13, 0.09, 0.15]]}, {"site": "S", "mean": -0.13, "tensor": [[-0.05, 0.04, 0.02], [0.62, -0.18, 0.59], [0.13, 0.03, -0.15]]}]}, "ground_state": {"method": "r²SCAN+rVV10", "program": "dft", "energy_above_hull_meV_per_atom": 46, "magnetic_order": "none"}, "run_times": {"this_property": ["HSE06 single point (4 atoms, 48 k-points): 12 s on 16 vCPUs (AMD EPYC).", "HSE06 DFPT permittivity and Born charges with their ground state (4 atoms, 48 k-points, 8×8×8 k-mesh for the field's response in a reduced basis, 800-point k-mesh for the sum of the electric susceptibility, 3×3×3 k-mesh for the exact exchange in that response): 42 min on 16 vCPUs (AMD EPYC).", "Together these used 11 vCPU-hours."]}}